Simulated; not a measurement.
{"formula": "In7AlP8", "space_group": "F-43m", "property": "point defect", "of": {"defect": "interstitial P"}, "method": {"name": "r²SCAN+rVV10 supercell at one k-point, searched from several starting structures in PBEsol, corrected for its size, and set against HSE06's band edges", "program": "VASP 6.6.1, with our DFT code for the band edges and the permittivity, and pydefect 0.10.1 for the correction", "known_error": "This sort of defect wasn't checked systematically, but donors' levels deeper than 0.1 eV were 0.4 eV from measured ones on average, and anion vacancies' 0.6 eV; formation energies were 0.5 eV off for Schottky and Frenkel pairs, nearly all in halides, and a like calculation of neutral oxygen vacancies was 0.8 eV off."}, "notes": ["Charges from +3 to −3 were calculated, in a supercell of 64 atoms whose images lie 11.7 Å apart. There, at one mean-value k-point, away from Γ, VASP relaxed 24 defect structures with PBEsol, and then, with r²SCAN+rVV10, the best at each charge that the defect held. A relaxation stops, often at its first step in the second functional, once it is predicted to gain under 4 meV more in the first or 8 meV in the second, and that gain is counted. One that runs out of steps may have up to 50 meV left. The size correction (after Kumagai and Oba) uses a static permittivity of 12.0.", "The remaining notes are on the crystal's structure and ground state.", "The gap in r²SCAN+rVV10 is typically 20 to 30% too narrow, by our tests."], "caution": "Some of these results are doubtful; see the notes after them.", "structure": {"cell": {"a": 11.663}, "sites": [["In", "4a", 0, 0, 0], ["In", "24g", 0.0006, 0.25, 0.25], ["Al", "4b", 0.5, 0.5, 0.5], ["P", "16e", 0.3806, 0.3806, 0.3806], ["P", "16e", 0.875, 0.875, 0.875]], "relaxed_in": "r²SCAN+rVV10", "starting_structure": "an ordered model of a disordered alloy, made by putting other elements into a structure from the Materials Project or the Crystallography Open Database and relaxing it with the learned potential PET-OMat"}, "values": {"host_band_gap_eV": 1.7, "stable_charges": [3, 2, 1, 0, -1], "transition_levels": [{"charges": "+3/+2", "above_valence_band_eV": 0.12, "below_conduction_band_eV": 1.57}, {"charges": "+2/+1", "above_valence_band_eV": 0.24, "below_conduction_band_eV": 1.46}, {"charges": "+1/0", "above_valence_band_eV": 0.34, "below_conduction_band_eV": 1.36}, {"charges": "0/-1", "above_valence_band_eV": 1.33, "below_conduction_band_eV": 0.37}], "formation_energy_with_fermi_level_at_valence_band_top_eV": {"+3": 1.83, "+2": 1.95, "+1": 2.19, "0": 2.53, "-1": 3.86}, "formation_energy_with_fermi_level_in_mid_gap_eV": 2.53, "growth_for_these_energies": {"favours_the_defect": "most", "chemical_potentials_from_elements_at_0_K_eV": {"P": 0.0}, "in_equilibrium_with": ["the phases into which the crystal would decompose, in its place", "elemental P"]}, "opposite_growth": {"chemical_potentials_from_elements_at_0_K_eV": {"P": -0.7}, "in_equilibrium_with": ["the phases into which the crystal would decompose, in its place", "elemental In", "solid InAlP₂ from Alexandria"], "adds_to_formation_energy_eV": 0.71}, "unpaired_electrons": {"+3": 0, "+2": 1, "+1": 0, "0": 1, "-1": 0}, "capture_of_a_carrier": {"charge_before": -1, "captures": "hole", "zero_phonon_line_eV": 1.33, "relaxation_energy_eV": 0.28, "mean_phonon_energy_meV": 34, "huang_rhys_factor": 8.2, "classical_barrier_to_nonradiative_capture_eV": 1.0, "emission_peak_if_radiative_eV": 1.05, "emission_width_at_300_K_eV": 0.3}}, "ground_state": {"method": "r²SCAN+rVV10", "program": "our DFT code", "energy_above_hull_meV_per_atom": 9, "magnetic_order": "none"}, "notes_on_the_results": {"notes": ["Aligned by the mean electrostatic potential, HSE06's valence-band top lies 0.24 eV below r²SCAN+rVV10's, and its conduction-band bottom 0.11 eV above r²SCAN+rVV10's, whose gap is 1.35 eV with the supercell's settings. Unless it is said below, a deep level stays put while those edges move, so its depth changes by that edge's shift.", "At a charge of −1, it has 1 Al at 2.22 Å, 1 P at 2.26 Å and 2 In at 2.78 to 2.84 Å, and one P atom has moved 1.2 Å away from it. At a charge of 0, with one unpaired electron and 57% of the atoms' spin on one P, it has 1 P at 2.15 Å and 1 Al at 2.26 Å, and one P atom has moved 1.0 Å away from it. At a charge of +1, it has 3 P at 2.26 to 2.34 Å and 2 In at 2.73 Å. At a charge of +2, with one unpaired electron and 54% of the atoms' spin on one P, it has 3 P at 2.31 Å. At a charge of +3, it has 4 P at 2.34 to 2.39 Å.", "These energies put the crystal 9 meV per atom above its competing phases of other formulas, which is within the functional's error, so it is taken as level with them, which narrows the chemical potentials' range or fixes them.", "At a charge of −1 the defect can capture a hole from the valence-band top, which frees 1.33 eV. The atoms then move, by 3.3 amu^½ Å in mass-weighted distance, and give 0.28 eV to phonons, so the emission peaks at 1.05 eV. Of that relaxation, 0.04 eV is the correction for the cell's size, mostly for the ions' polarisation beyond it. The motion and its forces are only those within the cell. By the forces that set off that motion, the phonons' mean energy is 34 meV, and so the Huang–Rhys factor is 8.2. That makes the band 0.23 eV wide at half its height in the cold, and 0.30 eV at 300 K. The two states' parabolas cross 1.00 eV up, which is the classical barrier to capture without light. Any error in HSE06's gap passes into these energies. Stiff modes rule the phonons' mean energy, so the Huang–Rhys factor is a lower bound. In our tests in GaN, this method's emission peaks were 0.15 to 0.9 eV too low.", "That near the valence-band top, and at so high a charge, (+3/+2) and (+2/+1) may not lie in the gap at all, given the error of the correction for the cell's size.", "With the Fermi level at the valence-band top, the formation energy is 7.12 eV at a charge of −2 and 9.07 eV at −3. By these runs those charges are never stable, and in a larger cell the defect may not keep them.", "The level (+3/+2) lies inside r²SCAN's own valence band, and would leave the gap if it moved with that edge to HSE06's. The level (+2/+1) lies inside r²SCAN's own valence band, and would leave the gap if it moved with that edge to HSE06's. The charges +2 and +1 are stable by 0.06 eV at most, which is within this method's error, so they may not all be stable. Each charge's spin was chosen in PBEsol, at a k-point that splits degenerate levels, so a higher one may be the true one. Only its likeliest places were calculated, so a lower one may have been missed. Only the nearest neighbours are listed, so longer bonds may be left out."]}, "run_times": {"this_property": ["Our DFT code, r²SCAN single point, 2 runs (16 atoms): 6 s (3×3×3 k-mesh) and 10 s (5×5×5 k-mesh) on 4 vCPUs (AMD EPYC).", "Our DFT code, r²SCAN single point with band energies, 3 runs (16 atoms): from 11 s (3×3×3 k-mesh, bands at 2 k-points) to 17 s (4×4×4 k-mesh, bands at 4 k-points) on 4 vCPUs (AMD EPYC), summing to 42 s.", "Our DFT code, HSE06 single point (16 atoms, 4×4×4 k-mesh): 47 s on 16 vCPUs (AMD EPYC).", "Our DFT code, r²SCAN DFPT Γ-point phonons, permittivity and Born charges with their ground state (16 atoms, 4×4×4 k-mesh, 4×4×4 k-mesh for the density and further k-points of its own for the field's response): 74 s on 16 vCPUs (AMD EPYC).", "pydefect, finite-size charge corrections, 29 runs: 2 to 3 s each on 4 vCPUs, summing to 64 s.", "Its runs, timed or not, include those on the perfect crystal, and any on an element, but not those behind its hull of competing phases."]}}